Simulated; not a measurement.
{"subject": "Diffusion of one Ta adatom on Pd(100)", "series": ["Adatoms on Pd(100), in which the adatom changes", "Ta adatoms on metals' fcc (100) faces, in which the substrate's metal changes"], "substrate": "The cell has Pd₈₀ and one adatom, in 10.96 × 10.96 Å at 90°, and is 23.2 Å high. It was cut from the fcc crystal (a = 3.875 Å in PBEsol), with close-packed rows along x, and its lowest 32 atoms are held. The clean slab was relaxed in each semilocal method, also from one random shake, which found nothing lower by over 0.02 eV. No other reconstruction was tried, whatever the real face does.", "method": {"PBEsol": "Plane-wave PAW in the DFT code, with a cutoff of 420 eV (the middle of a smooth one), 3 × 3 k-points centred on Γ, Gaussian smearing of 0.15 eV extrapolated to zero, and a dipole correction. Sites and saddles were run without spin, unless a test of each found a lower magnetic state. Each site and saddle is converged to 0.03 eV/Å on DFT's own forces, and each saddle's DFT curvature along its path is negative or nearly zero, unless a doubt says otherwise. Forces had an SCF tolerance of 1e-6 eV an atom, which is looser than the default. Each energy had the default, and the program's search for lower electronic states. In a magnetic slab that search keeps the order of the slab's moments.", "r²SCAN+rVV10": "Converged in the same way at its own lattice constant (+0.4%), with a cutoff of 450 eV. Its points began at PBEsol's, and it had no search of its own for other sites or paths.", "RPBE": "Converged in the same way at its own lattice constant (+2.7%), with a cutoff of 420 eV. PBEsol's points didn't give its barriers, so it had a search of its own, from those paths.", "search": "The learned potential PET-MAD-S v1.6.0 and then PET-OMAD-S v1.0.0, corrected to this case's 17 PBEsol points, proposed the structures. From 5 unlike places it found 1 site and traced 1 path between sites, and 2 exchanges with one surface atom, of which DFT followed the lowest if it came within about 0.6 eV of the hops. Every energy here is DFT's, but which sites a saddle joins, and the stability of each point in other directions, rest on that corrected potential.", "left_out": "The energies have no zero-point or thermal part, and no spin–orbit coupling. The cell is neutral, and the surface has no defects but those named."}, "known_errors": ["Against 87 measured barriers on flat faces, mostly of metals, r²SCAN+rVV10's median error is 26% (0.08 eV), more often too high than too low, which misses our mark of 20%. Between cases that share an adatom or a substrate and differ by over 0.1 eV, it has the right order in 169 of 186 pairs, with a mean error of 47% of the mean difference. The measurements have errors too, and those of different laboratories sometimes differ severalfold. On the 67 that all three have, the median errors are 25% in r²SCAN+rVV10, 26% in PBEsol and 19% in RPBE.", "Against 26 measured adsorption energies of metal atoms, nearly all on metals, r²SCAN+rVV10's median error is 26% (0.53 eV; always guessing the measured median gives 15%), and it binds too strongly in 21. That misses our mark of 10%.", "A harder search from other starts, begun on another potential, was made for 24 random cases of this sort. It changed none of 31 barriers by over 0.03 eV, and 2 more had a value in only one of the searches. Rearranged structures are only met by chance, and it met one over 0.1 eV below the usual search's lowest in 1 of those cases. In one its lowest site was 1.6 eV (20%) higher.", "In 15 random cases on flat metals, two more layers with a finer k-mesh and more vacuum changed barriers by a mean of 0.01 eV (2% of their mean size) and at most 0.03 eV, and adsorption energies by a mean of 0.04 eV (1% or less of their mean size) and at most 0.14 eV. In 1 case the larger cell gave no barrier. In one more the two cells' lowest sites were unlike structures, 2.8 eV apart.", "In 11 random cases on flat metals, a wider cell changed barriers by a mean of 0.01 eV (3% of their mean size) and at most 0.07 eV, and adsorption energies by a mean of 0.04 eV (1% of their mean size) and at most 0.11 eV. In one more the two cells' lowest sites were unlike structures, 1.1 eV apart."], "meanings": "An adsorption energy is from the clean slab and the free atom, and is negative where the atom binds. A barrier for hopping is the highest saddle on the lowest route that was found from the adatom's lowest site to a copy of it, less that site's energy. A structure counts as rearranged, and not as a site, if an atom of the slab has left its place, or if the adatom lies over 2 Å below where it would touch the slab from above (by covalent radii). In an exchange the adatom takes a surface atom's place, and that atom becomes the adatom. Its barrier also counts from the lowest site.", "doubts": ["Some of these results are doubtful; see the notes after them."], "energies_eV": {"barrier for hopping, in the easiest direction": {"PBEsol": 2.063, "r²SCAN+rVV10": 2.033, "RPBE": 1.868}, "barrier for exchange with a surface atom": {"PBEsol": 0.256, "r²SCAN+rVV10": 0.17, "RPBE": 0.108}, "adsorption energy": {"PBEsol": -9.374, "r²SCAN+rVV10": -8.603, "RPBE": -7.8}, "energy after an exchange, from the adatom's lowest site": {"PBEsol": -1.439}, "adsorption energy in the rearranged structure": {"PBEsol": -10.813}}, "agreement_between_methods": ["The barrier for hopping spans 0.195 eV among these 3 methods, or 10% of their mean size.", "The adsorption energy spans 1.574 eV among these 3 methods, or 18% of their mean size.", "Of the easiest hop and exchange, exchange is lower in PBEsol, r²SCAN+rVV10 and RPBE.", "They agree on the sign of each energy that more than one of them gives."], "rates_per_second": {"about": "At 25, 100, 250 and 400 °C, for crossing one copy of that saddle from the site that its barrier counts from, by transition-state theory with no tunnelling or recrossing. Every method takes PBEsol's prefactors, which treat the adatom alone, on a held slab, as a quantum harmonic oscillator. The prefactors haven't been checked against measurements, and an error of 0.1 eV in a barrier changes a rate 49-fold at 25 °C and 5.6-fold at 400 °C.", "hopping, in the easiest direction": {"prefactor": "3.1e12, 3.1e12, 3.1e12, 3.1e12 (from vibrations of 3.8, 4.5 and 4.5 THz at the site, and 4.7 and 5.1 THz across the saddle)", "PBEsol": "4.2e-23, 4.3e-16, 4.2e-8, 1.1e-3", "r²SCAN+rVV10": "1.4e-22, 1.1e-15, 8.1e-8, 1.9e-3", "RPBE": "8.3e-20, 1.8e-13, 3.2e-6, 3.2e-2", "fastest_over_slowest": "2.0e3, 4.3e2, 76, 29"}, "exchange with a surface atom": {"prefactor": "3.1e12, 3.1e12, 3.1e12, 3.1e12 (assumed to be that for hopping in the easiest direction, so these rates may be tenfold off or more)", "note": "The barrier is under 3 kT from 250 °C in RPBE, and from 400 °C in r²SCAN+rVV10. The motion is then no longer by separate hops, and the rate is only a scale.", "PBEsol": "1.5e8, 1.1e9, 1.1e10, 3.8e10", "r²SCAN+rVV10": "4.2e9, 1.6e10, 7.2e10, 1.7e11", "RPBE": "4.7e10, 1.1e11, 2.8e11, 4.9e11", "fastest_over_slowest": "3.2e2, 1.0e2, 27, 13"}}, "routes_in_PBEsol": {"barrier for hopping, in the easiest direction": "Routes of this height span the whole plane. On the corrected potential one of them has 1 move, of 2.7 Å, and advances by (-2.7, 0.0) Å.", "barrier for exchange with a surface atom": "On the corrected potential the Pd atom that is pushed out ends 3.6 Å from where the adatom was."}, "sites_and_saddles_in_PBEsol": {"lowest site": {"place": "a fourfold hollow", "nearest_neighbours_A": "4 Pd at 2.37, 1 Pd at 2.62", "height_over_the_clean_slab's_outermost_atom_A": 1.0, "most_displaced_atom_of_the_slab": "Pd, by 0.32 Å", "adatom's_Bader_charge_e": 1.28, "adatom's_Hirshfeld_moment_muB": 0.0, "change_in_the_work_function_eV": -0.38, "atoms_around_the_adatom_A": "Ta 0.00 0.00 0.00; Pd -1.56 -1.56 -0.84; Pd -1.56 1.56 -0.84; Pd 1.56 -1.56 -0.84; Pd 1.56 1.56 -0.84; Pd 0.00 0.00 -2.62; Pd 0.00 -2.73 -2.85; Pd -2.73 0.00 -2.85; Pd 2.73 0.00 -2.85; Pd 0.00 2.73 -2.85"}, "saddle of the hop": {"energy_over_the_lowest_site_eV": 2.063, "place": "a bridge", "nearest_neighbours_A": "2 Pd at 2.24", "height_over_the_clean_slab's_outermost_atom_A": 1.44, "most_displaced_atom_of_the_slab": "Pd, by 0.27 Å", "adatom's_Bader_charge_e": 1.1, "adatom's_Hirshfeld_moment_muB": 0.0, "change_in_the_work_function_eV": -0.62, "adatom's_rough_share_of_the_motion_along_the_path": 0.89, "atoms_around_the_adatom_A": "Ta 0.00 0.00 0.00; Pd -1.62 -0.01 -1.54; Pd 1.63 0.01 -1.54; Pd -1.35 2.66 -1.30; Pd 1.35 -2.66 -1.30; Pd -1.36 -2.68 -1.31; Pd 1.37 2.68 -1.31; Pd 0.00 -1.37 -3.31; Pd 0.00 1.37 -3.31"}, "saddle of the exchange": {"energy_over_the_lowest_site_eV": 0.256, "nearest_neighbours_A": "1 Pd at 2.33, 2 Pd at 2.36, 2 Pd at 2.46", "height_over_the_clean_slab's_outermost_atom_A": 0.62, "most_displaced_atom_of_the_slab": "Pd, by 1.00 Å, with its neighbours 1 Ta at 2.33 Å", "adatom's_Bader_charge_e": 1.36, "adatom's_Hirshfeld_moment_muB": 0.0, "change_in_the_work_function_eV": -0.14, "adatom's_rough_share_of_the_motion_along_the_path": 0.41, "atoms_around_the_adatom_A": "Ta 0.00 0.00 0.00; Pd -1.65 -1.65 -0.01; Pd 1.90 -1.34 -0.43; Pd -1.34 1.90 -0.43; Pd 1.70 1.70 -0.48; Pd 0.26 0.27 -2.43; Pd 0.27 -2.41 -2.38; Pd -2.42 0.27 -2.38; Pd 2.98 0.27 -2.49; Pd 0.26 2.99 -2.49; Pd -1.01 -4.01 -0.61; Pd -4.01 -1.01 -0.61"}, "end of the exchange": {"energy_over_the_lowest_site_eV": -1.439, "nearest_neighbours_A": "1 Pd at 2.47, 1 Pd at 2.58, 4 Pd at 2.62, 1 Pd at 2.65, 2 Pd at 2.76", "height_over_the_clean_slab's_outermost_atom_A": -0.11, "most_displaced_atom_of_the_slab": "Pd, by 2.41 Å, with its neighbours 1 Ta at 2.47, 2 Pd at 2.64 Å", "place": "in the place of the atom that it pushed out", "adatom's_Bader_charge_e": 1.54, "adatom's_Hirshfeld_moment_muB": 0.0, "change_in_the_work_function_eV": -0.26, "atoms_around_the_adatom_A": "Ta 0.00 0.00 0.00; Pd -1.16 -1.17 1.84; Pd -1.34 -1.34 -1.74; Pd -1.34 1.38 -1.77; Pd 1.38 -1.34 -1.77; Pd 0.02 2.61 0.20; Pd 2.61 0.02 0.20; Pd 1.39 1.39 -1.79; Pd 0.09 -2.76 0.15; Pd -2.76 0.09 0.15; Pd 0.01 0.01 -3.73; Pd -2.72 -2.72 0.18; Pd 2.80 -2.74 0.14; Pd -2.74 2.80 0.14; Pd 2.77 2.77 0.14"}, "rearranged structure": {"energy_over_the_lowest_site_eV": -1.439, "nearest_neighbours_A": "1 Pd at 2.47, 1 Pd at 2.58, 4 Pd at 2.62, 1 Pd at 2.65, 2 Pd at 2.76", "height_over_the_clean_slab's_outermost_atom_A": -0.11, "most_displaced_atom_of_the_slab": "Pd, by 2.78 Å, with its neighbours 1 Pd at 2.64, 1 Pd at 2.69, 2 Pd at 2.71, 1 Pd at 2.74, 2 Pd at 2.75, 1 Ta at 2.76, 1 Pd at 2.80 Å", "adatom's_Bader_charge_e": 1.54, "adatom's_Hirshfeld_moment_muB": 0.0, "change_in_the_work_function_eV": -0.27, "atoms_around_the_adatom_A": "Ta 0.00 0.00 0.00; Pd 1.15 -1.16 1.85; Pd 1.34 -1.35 -1.74; Pd 1.34 1.38 -1.77; Pd -1.38 -1.34 -1.77; Pd -2.61 0.02 0.20; Pd -0.02 2.61 0.20; Pd -1.39 1.38 -1.79; Pd 2.76 0.08 0.15; Pd -0.08 -2.76 0.15; Pd -0.01 0.01 -3.73; Pd 2.71 -2.71 0.18; Pd 2.74 2.79 0.14; Pd -2.79 -2.74 0.14; Pd -2.77 2.77 0.14"}}, "in_the_other_searches": {"RPBE": {"lowest site": {"place": "a fourfold hollow", "nearest_neighbours_A": "4 Pd at 2.40, 1 Pd at 2.60", "size_of_the_adatom's_moment_muB": 0.02}, "saddle of the easiest hop": {"nearest_neighbours_A": "1 Pd at 2.31, 1 Pd at 2.32, 1 Pd at 2.65, 1 Pd at 2.66", "size_of_the_adatom's_moment_muB": 0.03}}}, "clean_surface": {"work_function_eV": {"PBEsol": 5.24, "r²SCAN+rVV10": 5.14, "RPBE": 4.89}, "top_layer's_d_band_centre_from_the_Fermi_level_eV": {"PBEsol": {"Pd": -1.73}}, "largest_Hirshfeld_moment_of_an_atom_muB": {"PBEsol": 0.0, "r²SCAN+rVV10": 0.47, "RPBE": 0.32}}, "free_atom": {"moment_muB": {"PBEsol": 3.0, "r²SCAN+rVV10": 3.0, "RPBE": 3.0}}, "notes_on_the_results": {"doubts": ["The search met a structure in which the atom has gone beneath the surface, or displaced or reacted with its atoms, and which is 1.44 eV lower in PBEsol and 1.61 eV lower in RPBE. So any barriers are those of a metastable adatom, and the barrier to that structure, which wasn't calculated, may be lower.", "For the saddle of the hop, the program warned in r²SCAN+rVV10 that it couldn't confirm the electronic state as the lowest.", "For the lowest site, saddle of the hop, saddle of the exchange, end of the exchange and rearranged structure, the program warned in RPBE that it couldn't confirm the electronic state as the lowest.", "The clean slab is magnetic in r²SCAN+rVV10 (up to 0.47 μB on an atom) and RPBE (up to 0.32 μB on an atom), but not in PBEsol. That magnetism may be an error of the functional, which its values then carry."]}, "run_times": ["r²SCAN+rVV10 relaxation of a bulk metal in the DFT code (1 atoms): 9 s on 8 vCPUs (AMD EPYC).", "r²SCAN+rVV10 relaxation of a clean slab (80 atoms): 1,175 s on 16 vCPUs (AMD EPYC).", "PBEsol relaxation of a bulk metal in the DFT code (1 atoms): 7 s on 8 vCPUs (AMD EPYC).", "PBEsol relaxation of a clean slab, 2 runs (80 atoms): 53 to 284 s each on 16 vCPUs (AMD EPYC).", "search for sites and paths on the learned potential PET-MAD-S v1.6.0 (81 atoms): 473 s on 8 vCPUs (AMD EPYC).", "PBEsol single points that steer the search in the DFT code, 4 runs (81 atoms): 12 to 15 s each on one H100.", "search for sites and paths on the learned potential PET-OMAD-S v1.0.0, corrected to the DFT points so far, 3 runs (81 atoms): 169 to 237 s each on 8 vCPUs (AMD EPYC).", "PBEsol points that settle a minimum, and its search for lower states, in the DFT code, 3 runs (81 atoms): 29 to 33 s each on one H100.", "PBEsol points that settle a saddle, and its search for lower states, in the DFT code, 2 runs (81 atoms): 35 to 38 s each on one H100.", "PBEsol single point of a clean slab, with the search for lower states, in the DFT code (80 atoms): 264 s on 16 vCPUs (AMD EPYC).", "PBEsol states of a free atom in the DFT code (1 atoms): 16 s on 8 vCPUs (AMD EPYC).", "PBEsol single points for the adatom's vibrations in the DFT code, 2 runs (81 atoms): 21 to 22 s each on one H100.", "r²SCAN+rVV10 single point of a clean slab, with the search for lower states, in the DFT code (80 atoms): 378 s on 16 vCPUs (AMD EPYC).", "r²SCAN+rVV10 states of a free atom in the DFT code (1 atoms): 49 s on 8 vCPUs (AMD EPYC).", "r²SCAN+rVV10 points that settle a minimum, and its search for lower states, in the DFT code (81 atoms): 46 s on one H100.", "r²SCAN+rVV10 points that settle a saddle, and its search for lower states, in the DFT code, 2 runs (81 atoms): 69 to 91 s each on one H100.", "RPBE relaxation of a bulk metal in the DFT code (1 atoms): 12 s on 8 vCPUs (AMD EPYC).", "RPBE relaxation of a clean slab, 2 runs (80 atoms): 61 to 484 s each on 16 vCPUs (AMD EPYC).", "RPBE single point of a clean slab, with the search for lower states, in the DFT code (80 atoms): 442 s on 16 vCPUs (AMD EPYC).", "RPBE states of a free atom in the DFT code (1 atoms): 17 s on 8 vCPUs (AMD EPYC).", "RPBE points that settle a minimum, and its search for lower states, in the DFT code, 3 runs (81 atoms): 54 to 122 s each on one H100.", "RPBE points that settle a saddle, and its search for lower states, in the DFT code, 3 runs (81 atoms): 68 to 92 s each on one H100.", "search for sites and paths on the learned potential PET-OMat-S v1.0.0, corrected to the DFT points so far, 2 runs (81 atoms): 150 to 182 s each on 8 vCPUs (AMD EPYC, Intel Xeon).", "RPBE single points that steer the search in the DFT code, 2 runs (81 atoms): 24 to 27 s each on one H100.", "search for sites and paths on the learned potential PET-MAD-S v1.6.0, corrected to the DFT points so far (81 atoms): 184 s on 8 vCPUs (Intel Xeon)."]}